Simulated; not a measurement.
{"material": "amorphous Zr₅₈Bi₁₉Ti₁₆Hf₇ oxide", "nominal_atomic_percent": {"Bi": 6.54, "Hf": 2.41, "O": 65.58, "Ti": 5.51, "Zr": 19.97}, "how_its_cells_were_made": "The learned potential PET-MAD-S 1.6 cooled 6 melts of about 100 atoms (starting temperature 3500 to 4300 K) at 77 to 260 K/ps, with its pressure corrected to DFT's, to 45% of their starting temperature, and then to 300 K in a few ps. VASP, in r²SCAN+rVV10 without spin, then relaxed each glass's atoms and volume at 0 K. Springs kept the hot anions from pairing. So fast a quench leaves more disorder than a real glass has, and the composition may really crystallise or unmix.", "cell": "Number 2 of 6. One cell's values scatter about the glass's.", "atoms_in_the_cell": {"Bi": 6, "Hf": 3, "O": 65, "Ti": 5, "Zr": 20}, "structure": {"method": "A learned potential's quench, last relaxed in r²SCAN+rVV10 by our DFT code.", "cubic_cell_side_angstrom": 10.802, "positions_angstrom": {"Bi": [[1.25, 7.71, 4.48], [6.79, 3.56, 10.38], [5.2, 2.16, 7.11], [6.72, 0.6, 3.85], [3.48, 4.96, 5.94], [5.47, 7.42, 4.11]], "Hf": [[2.82, 1.53, 4.11], [1.7, 4.5, 2.73], [10.37, 0.36, 5.24]], "O": [[1.97, 5.69, 4.4], [4.75, 7.49, 8.75], [3.34, 3.54, 3.59], [7.13, 6.15, 9.47], [5.54, 10.75, 2.05], [1.25, 0.4, 8.37], [10.49, 4.79, 2.85], [4.96, 5.59, 2.67], [8.41, 7.0, 4.53], [7.06, 8.09, 7.2], [6.98, 1.43, 0.08], [2.29, 6.02, 1.46], [0.31, 6.31, 10.04], [2.49, 8.49, 6.07], [5.16, 3.04, 1.22], [7.42, 8.76, 9.9], [8.38, 8.09, 1.5], [9.07, 5.64, 0.6], [0.05, 7.49, 2.09], [1.24, 1.48, 5.47], [4.99, 1.8, 4.12], [3.17, 0.89, 1.82], [7.77, 5.36, 6.79], [6.34, 0.29, 7.81], [3.54, 7.88, 3.31], [9.67, 7.66, 8.21], [8.05, 2.53, 8.8], [1.24, 2.3, 2.86], [2.41, 6.13, 7.43], [0.12, 4.08, 6.86], [7.19, 2.48, 2.94], [10.63, 9.5, 6.59], [10.56, 2.44, 9.47], [5.23, 10.16, 10.37], [9.85, 1.65, 6.86], [8.55, 10.66, 1.28], [4.67, 6.78, 6.1], [8.92, 3.89, 5.02], [9.13, 10.77, 8.86], [5.12, 2.48, 9.37], [7.76, 4.95, 2.96], [10.67, 6.87, 6.05], [1.41, 4.26, 9.05], [4.38, 5.17, 10.44], [5.57, 8.13, 1.7], [5.96, 4.56, 4.96], [1.37, 3.64, 0.82], [8.4, 10.3, 5.99], [9.48, 4.95, 8.77], [3.67, 0.86, 5.98], [3.32, 8.2, 0.43], [2.89, 1.99, 10.41], [10.43, 8.82, 10.56], [0.12, 0.69, 0.75], [4.91, 4.57, 7.85], [5.33, 9.54, 4.83], [1.56, 9.44, 1.63], [2.96, 2.88, 7.55], [9.23, 3.01, 0.88], [1.76, 8.28, 8.92], [2.81, 10.31, 3.98], [9.42, 1.39, 3.86], [4.11, 9.55, 7.53], [7.41, 2.17, 6.35], [10.32, 9.65, 3.82]], "Ti": [[1.6, 1.75, 1.06], [3.14, 7.9, 7.78], [8.11, 0.75, 7.33], [7.69, 5.19, 4.89], [3.76, 9.9, 5.67]], "Zr": [[4.79, 1.26, 0.35], [9.12, 3.13, 3.0], [0.36, 5.91, 7.86], [1.36, 7.67, 0.4], [6.86, 9.49, 0.89], [1.01, 2.28, 7.72], [3.36, 3.8, 9.4], [4.28, 6.51, 1.06], [8.94, 3.61, 7.18], [8.82, 7.13, 10.04], [0.13, 9.65, 8.61], [10.54, 4.25, 10.47], [10.26, 9.63, 1.81], [8.98, 8.17, 6.31], [9.13, 6.45, 2.46], [6.12, 6.19, 7.79], [3.56, 9.52, 2.11], [5.45, 3.64, 3.14], [5.87, 9.28, 8.59], [9.04, 1.27, 10.5]]}}, "density": {"method": "The volume that VASP's r²SCAN+rVV10 gave after the learned potential's quench.", "known_error": "It was 4% from the measured density (root mean square) in 45 oxide glasses and dense films.", "g_per_cm3": 6.45}, "thermal_conductivity": {"method": "Calculated by the harmonic theory of Allen and Feldman, in r²SCAN+rVV10 without spin, by our plane-wave PAW DFT code. That relaxed the cell's atoms again at its volume, to 0.003 eV/Å, and found its force constants by perturbation theory, at 500 eV and Γ. They were interpolated to 4×4×4 wavevectors, with the long-ranged forces of the Born charges. A mode's diffusivity sums its couplings to the others by the heat flux, and we gave that sum's delta function a Gaussian's standard deviation of 1.1 meV, which is four spacings of the lower half of the modes. The modes have Bose–Einstein statistics, and the structure is frozen at every temperature. Anharmonicity, the long free paths of sound waves, any electrons' heat and a film's interfaces are left out.", "known_error": "It usually reads low, and it failed its check on films. For about 55 bulk oxide glasses at room temperature, it gave a median 0.8 of the measured value, and 0.65 to 1.1 for eight in ten. About a quarter of those were measured as diffusivities, which we multiplied by our own heat capacities. For 19 oxide and nitride films the median was 0.8 too, but that range was 0.5 to 1.6, and it predicted the changes between one laboratory's films no better than assuming none. In–Zn and In–Ga–Zn oxides read 0.45 to 0.75, and no oxide of Hf or Zr could be checked. Other temperatures are nearly unchecked, and the cold values can be much lower still, as Si₃N₄'s was at 100 K.", "at_300_k_w_per_m_k": 0.888, "along_x_y_and_z_at_300_k_w_per_m_k": [0.896, 0.971, 0.796], "by_temperature_w_per_m_k": {"100 K": 0.414, "150 K": 0.597, "200 K": 0.729, "250 K": 0.823, "300 K": 0.888, "400 K": 0.968, "500 K": 1.01, "600 K": 1.04}}, "dielectric_response": {"method": "Perturbation theory in r²SCAN+rVV10 by our DFT code, on a shifted 2×2×2 mesh, with the ions' part from the harmonic modes at Γ. One soft mode can dominate that part in a cell.", "known_error": "These weren't themselves checked against measurements. In 356 oxide cells both constants were a median 2% above those of a method in VASP, whose static constant erred by about 25% against measured oxides. That one was 1.6 to 1.8 times too high for five of nine films with much La or Zr, and only 0.4 to 0.6 of the four highest measured constants, those of Nb₂O₅, SrTa₂O₆, LaLuO₃ and a bismuth borate.", "electronic_dielectric_constant": 5.04, "static_dielectric_constant": 26.5, "mean_born_charges_e": {"Bi": 4.44, "Hf": 5.26, "O": -2.65, "Ti": 4.61, "Zr": 5.33}}, "notes_on_the_results": {"remarks": ["2 of the 6 melts showed Bragg peaks at first, and ended amorphous only when cooled again, faster."]}, "run_times": ["r²SCAN+rVV10 relaxation, perturbation theory with a field and Allen–Feldman sums in our DFT code (99 atoms): 518 s on 16 vCPUs (AMD EPYC)."]}